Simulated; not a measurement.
{"formula": "LaCuMgSe3", "space_group": "P2_1/m", "property": "surface energy and band edges", "of": {"face": "(0 0 1)", "termination": "Se, with MgSe at 0.16 Å beneath it as cut"}, "method": {"name": "r²SCAN on a slab, with HSE06 for the band edges that are marked so", "program": "dft", "known_error": "In our tests on ten faces, ionisation energies were on average 0.4 eV off in HSE06 and 0.8 in r²SCAN, and up to 1.1 and 1.7 too low (MgO), and seven faces' affinities 0.3 and 0.4 eV off on average, and up to 0.9 and 1.2; the surface energy is untested."}, "notes": ["The cut breaks 6.2 La–Se (3.24 Å) and 6.2 Mg–Se (2.67 Å) bonds per nm², for the two new faces together.", "The slab is bare and stoichiometric. A learned potential (PET-OMat) chose its cut and starting positions, from which r²SCAN relaxed it, with its middle held. A reconstruction may have been missed.", "The remaining notes are on the crystal's structure and ground state.", "r²SCAN puts Cu's and Ag's filled d levels too high, so such a compound's gap is typically 0.6 to 1.1 eV too narrow, and can close."], "values": {"surface_energy_J_per_m2": 0.39, "ionisation_energy_eV": 5.1, "electron_affinity_eV": 4.1, "ionisation_energy_hse06_eV": 5.58, "electron_affinity_hse06_eV": 4.04, "gap_at_face_eV": 1.0, "tensile_surface_stress_averaged_over_directions_N_per_m": 2.0, "outer_atoms_move_out_from_slab_middle_A": {"Se": 0.07}}, "structure": {"cell": {"a": 8.068, "b": 4.011, "c": 8.76, "beta": 103.18}, "sites": [["La", "2e", 0.1872, 0.25, 0.2431], ["Cu", "2e", 0.0754, 0.25, 0.577], ["Mg", "2e", 0.6607, 0.25, 0.1537], ["Se", "2e", 0.1022, 0.25, 0.8629], ["Se", "2e", 0.5688, 0.25, 0.8414], ["Se", "2e", 0.7611, 0.25, 0.478]], "relaxed_in": "r²SCAN", "starting_structure": "a calculated one from the Alexandria database", "slab": {"atoms": 36, "thickness_A": 25.6, "surface_cell": {"a": 4.01, "b": 8.07, "gamma": 90.0}}}, "ground_state": {"method": "r²SCAN", "program": "dft", "energy_above_hull_meV_per_atom": 12, "magnetic_order": "none"}, "run_times": {"this_property": ["The learned potential PET-OMat, first guess at the structure, which DFT may not use (12 atoms): 8 s on 4 vCPUs (Intel Xeon).", "The learned potential PET-OMat, screening and relaxations of candidate slabs, 3 runs (at most 128 atoms): from 28 s (1 face) to 2.5 min (13 faces) on 16 vCPUs (Intel Xeon), summing to 3.7 min.", "r²SCAN relaxation in a fixed cell, 6 runs (8 k-points, cell with vacuum): from 13 s (24 atoms, 4 steps) to 47 s (36 atoms, 8 steps) on 16 vCPUs (AMD EPYC), summing to 2.8 min.", "r²SCAN single point, 10 runs: from 14 s (12 atoms, 45 k-points) to 36 s (24 atoms, 15 k-points, cell with vacuum) on 4 vCPUs (AMD EPYC), summing to 4.2 min.", "r²SCAN single point, 3 runs (36 atoms, cell with vacuum): from 13 s (15 k-points) to 20 s (21 k-points) on 16 vCPUs (AMD EPYC), summing to 51 s.", "r²SCAN single point with band energies, 3 runs (36 atoms, cell with vacuum): from 32 s to 44 s (both of those: 15 k-points, bands at 26 k-points) on 16 vCPUs (AMD EPYC), summing to 1.9 min.", "r²SCAN single point with band energies, 2 runs (12 atoms, bands at 1 k-point): 12 s (30 k-points) and 17 s (70 k-points) on 4 vCPUs (AMD EPYC).", "HSE06 single point, 4 runs: from 28 s (12 atoms, 70 k-points) to 83 s (24 atoms, 8 k-points, cell with vacuum) on 16 vCPUs, summing to 3.0 min.", "Together these used 3.6 vCPU-hours.", "These runs were for 3 cuts of its faces together."]}}